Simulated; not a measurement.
{"formula": "Ti2FeNiBi2", "space_group": "I-42d", "property": "electric field gradients and quadrupole couplings", "method": {"name": "r²SCAN", "program": "our DFT code", "known_error": "In our tests on 74 crystals, none a known magnet or with a U, 83 quadrupole couplings lay typically 10% from the measured ones, but small ones can be far off, and in four salts with nearly degenerate d orbitals Fe's Mössbauer splittings were mostly 1.6 to 3 times too large."}, "notes": ["The gradients are for atoms at rest. Vzz is the tensor's principal value of largest size. A coupling is the size of eQVzz/h, for the isotope's tabulated quadrupole moment Q (Stone, IAEA, INDC(NDS)-0833, 2021, and for Bi arXiv:2503.19488). The gradients are calculated with harder PAW data than usual, which can change the gradients at elements other than Bi by about a tenth.", "Spin–orbit coupling is left out, which can move the gradients at and beside Bi. In our tests it moved some heavy elements' by next to nothing, and Bi's in Bi₂Se₃ by over half.", "The gradient at Ni is less sure than the known error says. In our repeats of gradients over 0.3 × 10²¹ V/m² that passed our other checks, our DFT code's and VASP's sizes differed by over a quarter at 17 of 48 sites of Ni and 12 of 44 of Ir, against 4% of all others.", "The gradients are those of the magnetic state, whose order, uneven filling of the orbitals or slight distortion can give a site a gradient or an asymmetry that the structure's symmetry forbids. Where it makes a site's atoms differ, the largest is given. An NQR line leaves out the hyperfine field of that order, which would split it.", "The remaining notes are on the crystal's structure and ground state.", "r²SCAN puts the magnetic metals Cr, Fe and Co too low in energy beside many of their compounds, so one that has been made can seem unstable, most of all where that element is among its competing phases.", "Without spin–orbit coupling, the gap in r²SCAN of a compound of Pb, Bi or Po can be far wider than the real one, as it is in PbTe and Bi₂Te₃.", "r²SCAN can choose the wrong magnetic order, or give one to a crystal that really has none."], "caution": "Some of these results are doubtful; see the notes after them.", "structure": {"cell": {"a": 6.053, "c": 12.083}, "sites": [["Ti", "8d", 0.2384, 0.25, 0.125], ["Fe", "4a", 0, 0, 0], ["Ni", "4b", 0, 0, 0.5], ["Bi", "8d", 0.7458, 0.25, 0.125]], "relaxed_in": "r²SCAN", "starting_structure": "a calculated one from the Open Quantum Materials Database"}, "values": {"sites": {"Ti": {"Vzz_1e21_V_per_m2": -1.87, "asymmetry": 0.82, "isotope": "49Ti", "quadrupole_coupling_size_MHz": 11.1, "highest_NQR_line_MHz": 2.22}, "Fe": {"Vzz_1e21_V_per_m2": 0.41, "asymmetry": 0.0}, "Ni": {"Vzz_1e21_V_per_m2": -0.53, "asymmetry": 0.0, "isotope": "61Ni", "quadrupole_coupling_size_MHz": 2.1, "highest_NQR_line_MHz": 1.05}, "Bi": {"Vzz_1e21_V_per_m2": -7.25, "asymmetry": 0.86, "Vzz_axis": "at 89° to its shortest bond (to Ni)", "isotope": "209Bi", "quadrupole_coupling_size_MHz": 74.0, "highest_NQR_line_MHz": 11.6}}}, "ground_state": {"method": "r²SCAN", "program": "our DFT code", "energy_above_hull_meV_per_atom": 46, "magnetic_order": "ferrimagnetic"}, "notes_on_the_results": {"notes": ["By Löwdin's projections, Bi's p orbital along the axis of Vzz holds 1.29 electrons, and the two across it 1.29 each on average. These counts move charge from anions to cations, so they compare only between sites with like neighbours, and to about 0.03 electron. In our tests an imbalance of under 0.2 electron followed the gradient poorly.", "Where the asymmetry is near 1, Vzz's sign and axis say little."]}, "run_times": {"this_property": ["Our DFT code, r²SCAN single point with electric field gradients (12 atoms, 200 k-points, spin-polarised, 800 eV cutoff): 5.5 min on 4 vCPUs (AMD EPYC).", "Our DFT code, r²SCAN single point (12 atoms, 200 k-points, spin-polarised): 1.9 min on 4 vCPUs (AMD EPYC).", "Together these used 29 vCPU-minutes."]}}